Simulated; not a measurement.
{"formula": "FeTh2Se5", "space_group": "C2/c", "property": "lattice thermal conductivity", "of": {"temperature_K": 300}, "method": {"name": "the phonons' Boltzmann equation with three-phonon, four-phonon and isotope scattering but none by spins, and wave-like tunnelling between branches, on forces from r²SCAN", "program": "The DFT code, phono3py 4.13 and FourPhonon 1.3, with our own scripts for the force constants", "known_error": "In our test of r²SCAN near 300 K on 44 crystals that are bonded in three dimensions, it lay typically 13% above single crystals' measured values and 50% above polycrystals', and one in ten was off by a factor of 2. None of those was a metal or a magnet, or held hydrogen."}, "notes": ["The crystal is taken as perfectly ordered, and any mixing of its elements on one kind of site, as in a solid solution, would usually lower the conductivity, and greatly if their masses differ widely.", "The conductivity is a mean over directions, for the perfect lattice as it is at 0 K, whether or not that survives to this temperature.", "The force constants were fitted to the forces in 86 randomly displaced supercells, with Born charges found by perturbation theory with PBEsol+U, on the crystal as relaxed in that, with a U of 3.5 eV on Fe.", "The forces are those of the antiferromagnetic state that was calculated, at 0 K. Heat that the spins carry is left out, and so is their scattering of phonons. That scattering would lower the lattice's part, above all where the spins are disordered. In our test at 300 K, MnF₂, MnO and MnTe, and NiO and Fe₂O₃ with a U, came out at 0.7 to 1.4 times their measured conductivities, but Cr₂O₃ at 3.4 times.", "The strongest bonds set the cubic forces' share, which says little of a loosely held atom.", "The carriers' medians are weighted by the heat that each mode carries, and that of the free path needn't be the product of the other two. These medians follow whichever modes still carry the heat, so more scattering can raise them.", "Branches are counted from the lowest at each wavevector.", "The phonons' mesh has 486 wavevectors, and a listed mode's share of the heat is that of all its equivalent wavevectors together. The modes nearest Γ also stand for the longer waves that the mesh misses, so their shares, and those of the lowest frequencies, depend on the mesh.", "Tunnelling between branches is in the conductivity, and is left out of the shares of the heat and of the medians.", "An element's sites are numbered in the order in which the structure lists them.", "The heat capacity and the diffusivity too are the vibrations' alone.", "Wavevectors q are in the reciprocal axes of the conventional cell.", "The vibrations are calculated without spin–orbit coupling, which can shift them with such heavy atoms.", "The remaining notes are on the crystal's structure and ground state.", "r²SCAN can choose the wrong magnetic order, or give one to a crystal that really has none."], "caution": "The crystal's structure or ground state is in some doubt; see the notes after the results.", "structure": {"cell": {"a": 15.696, "b": 6.742, "c": 7.523, "beta": 97.34}, "sites": [["Fe", "4c", 0.25, 0.25, 0], ["Th", "8f", 0.1067, 0.219, 0.5821], ["Se", "4e", 0, 0.0785, 0.25], ["Se", "8f", 0.0908, 0.3773, 0.9327], ["Se", "8f", 0.2206, 0.0771, 0.312]], "relaxed_in": "r²SCAN", "starting_structure": "a calculated one from the Materials Project"}, "values": {"conductivity_W_per_m_K": 1.3, "conductivity_by_axis_W_per_m_K": {"a": 1.2, "b": 1.0, "c": 1.5}, "isotopically_pure_conductivity_W_per_m_K": 1.3, "conductivity_in_100_nm_grains_W_per_m_K": 1.0, "conductivity_by_axis_within_one_100_nm_grain_W_per_m_K": {"a": 1.0, "b": 0.81, "c": 1.2}, "frequency_below_which_heat_is_carried_in_100_nm_grains_cm-1": {"50%": 38, "90%": 106}, "percent_of_heat_by_the_lowest_three_branches_in_100_nm_grains": 65, "lattice_thermal_diffusivity_mm2_per_s": 0.78, "isochoric_heat_capacity_MJ_per_m3_K": 1.62, "heat_carriers": {"median_free_path_nm": 19, "median_speed_km_per_s": 1.9, "median_lifetime_ps": 8.6, "percent_of_heat_capacity_that_carries_half_the_heat": 0.76}, "frequency_below_which_heat_is_carried_cm-1": {"50%": 34, "90%": 90}, "percent_of_heat_by_frequency_cm-1": {"0 to 20": 27, "20 to 40": 35, "40 to 60": 17, "60 to 80": 8, "80 to 100": 4, "100 to 120": 3, "120 to 140": 1, "over 140": 5}, "percent_of_heat_by_branch": {"1": 23, "2": 25, "3": 24, "4": 4, "5": 3, "6": 3, "7 to 48": 18}, "modes_that_carry_the_most_heat": [{"branch": 3, "at": "q = (0, 1/9, 0)", "equivalent_wavevectors": 2, "frequency_cm-1": 18, "speed_km_per_s": 3.2, "lifetime_ps": 57, "percent_of_heat": 4.1}, {"branch": 3, "at": "q = (0, 0, 1/9)", "equivalent_wavevectors": 2, "frequency_cm-1": 20, "speed_km_per_s": 3.9, "lifetime_ps": 30, "percent_of_heat": 2.7}, {"branch": 2, "at": "q = (0, 0, 1/9)", "equivalent_wavevectors": 2, "frequency_cm-1": 12, "speed_km_per_s": 2.4, "lifetime_ps": 78, "percent_of_heat": 2.5}, {"branch": 3, "at": "q = (0, 1/9, 1/9)", "equivalent_wavevectors": 4, "frequency_cm-1": 29, "speed_km_per_s": 3.8, "lifetime_ps": 14, "percent_of_heat": 2.4}, {"branch": 2, "at": "q = (1/3, 0, 0)", "equivalent_wavevectors": 2, "frequency_cm-1": 16, "speed_km_per_s": 2.3, "lifetime_ps": 47, "percent_of_heat": 2.3}, {"branch": 3, "at": "q = (1/3, 0, 0)", "equivalent_wavevectors": 2, "frequency_cm-1": 28, "speed_km_per_s": 3.8, "lifetime_ps": 12, "percent_of_heat": 1.6}, {"branch": 1, "at": "q = (0, 1/9, 1/9)", "equivalent_wavevectors": 4, "frequency_cm-1": 10, "speed_km_per_s": 1.4, "lifetime_ps": 73, "percent_of_heat": 1.6}, {"branch": 2, "at": "q = (1/3, 1/9, 0)", "equivalent_wavevectors": 4, "frequency_cm-1": 20, "speed_km_per_s": 2.2, "lifetime_ps": 23, "percent_of_heat": 1.6}], "heat_capacity_weighted_anharmonic_linewidth_percent_of_frequency": 2.7, "cubic_forces_at_classical_thermal_displacements_percent_of_harmonic": 17, "four_phonon_percent_of_heat_carrying_phonons_scattering": 6, "tunnelling_percent_of_conductivity": 16}, "ground_state": {"method": "r²SCAN", "program": "dft", "energy_above_hull_meV_per_atom": 28, "magnetic_order": "antiferromagnetic"}, "notes_on_the_results": {"notes": ["The conductivity would be 6% higher without four-phonon scattering, and unchanged in the relaxation-time approximation.", "Our own correction for the longest sound waves, which phono3py's mesh samples poorly, gives 11% of the conductivity.", "The grains' walls are taken to scatter every phonon. The conductivity in grains includes 0.21 W/(m K) of tunnelling, which was calculated again with the walls' scattering added to the modes' widths. The values by axis within one grain include tunnelling.", "Tunnelling isn't calculated again for the mean values without four-phonon scattering and with one isotope of each element, but is held at 0.21 W/(m K).", "By the fitted force constants, the lowest optical mode at Γ is 51 cm⁻¹, with 87% of its kinetic energy on Th and 13% on Se; and the lowest mode of the waves that double the cell, at q = (1/2, 1/2, 1/2), is 36 cm⁻¹, with 74% of its kinetic energy on Th and 26% on Se (12% on Se2). Under 40 cm⁻¹ the fit can be off by tens of cm⁻¹, and can hide a weak instability. A mode can be low because its atoms are heavy, so these shares needn't show which atom is held most loosely.", "A separate calculation of its harmonic spectrum, by frozen waves, found no imaginary mode at its own wavevectors.", "The remaining notes are on the crystal's structure and ground state.", "Without a U, the gap in r²SCAN of a compound with moments on an open d shell can be several times too narrow."]}, "run_times": {"this_property": ["Drawing of randomly displaced supercells: 2 s on 4 vCPUs (AMD EPYC).", "r²SCAN single point, 90 runs (spin-polarised): from 35 s (48 atoms, 6 k-points) to 3.0 min (80 atoms, 9 k-points) on 16 vCPUs, summing to 2.4 h.", "PBEsol+U single point, 4 runs (16 atoms, spin-polarised): from 14 s (15 k-points, light settings) to 47 s (30 k-points) on 4 vCPUs (AMD EPYC), summing to 1.9 min.", "PBEsol+U single point (16 atoms, 100 k-points, spin-polarised): 32 s on 16 vCPUs (AMD EPYC).", "PBEsol+U search for the lowest filling of the orbitals, 2 runs (16 atoms, 6 k-points, spin-polarised, light settings): 17 to 54 s each on 4 vCPUs (AMD EPYC).", "PBEsol+U relaxation (16 atoms, 30 k-points, spin-polarised, 6 steps): 25 s on 16 vCPUs (AMD EPYC).", "PBEsol+U single point with band energies, 2 runs (16 atoms, 100 k-points, spin-polarised): 40 s (bands at 51 k-points) and 59 s (bands at 132 k-points) on 16 vCPUs (AMD EPYC).", "PBEsol+U DFPT permittivity and Born charges with their ground state (16 atoms, 60 k-points, further k-points of its own for the field's response, spin-polarised): 14 min on 16 vCPUs (AMD EPYC).", "phono3py and FourPhonon, phonon Boltzmann transport with three-phonon scattering and randomly sampled four-phonon processes, after a fit of force constants to given forces (16 atoms, 486 three-phonon q-points): 6.7 min on 16 vCPUs (Intel Xeon).", "Together these used 45 vCPU-hours."]}}